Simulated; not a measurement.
{"formula": "La6Bi3Te2Se", "space_group": "C2/m", "property": "relaxed structure and formation energy", "method": {"name": "r²SCAN+rVV10", "program": "our DFT code"}, "notes": ["A learned potential took the relaxation's first steps, and DFT finished it. No distortion of lower symmetry was looked for, except any that an order of spins or orbitals brings, so the crystal may be unstable against one.", "The values with spin–orbit coupling rest on a further run, with no atom moved. All the others leave it out. In our tests on six compounds, our DFT code and VASP differed by 0.01 eV per atom on average in the coupling's effect on the formation energy.", "The hull is built from a list of measured and predicted phases of these elements, in the same method. Most of those were relaxed by a learned potential and then loosely by DFT, which in a few left the potential's cell as it was.", "Without spin–orbit coupling, which lowers free atoms of Tl, Pb, Bi and Po, the cohesive energy is too high.", "The states at the Fermi level are averaged over about 0.1 eV.", "A label such as La1 counts that element's sites, in the structure's order.", "Our list of phases has no other structure of this formula, so none was compared."], "values": {"formation_energy_eV_per_atom": -1.645, "energy_above_hull_meV_per_atom": 22, "cohesive_energy_eV_per_atom": 5.04, "band_gap_eV": 0.0, "states_at_fermi_level_per_eV_per_atom": 0.45, "unenhanced_sommerfeld_coefficient_mJ_per_K2_per_mol_of_atoms": 1.05, "density_g_per_cm3": 7.28, "volume_Å3_per_atom": 34.09, "magnetic_order": "none", "formation_energy_with_spin_orbit_eV_per_atom": -1.635, "band_gap_with_spin_orbit_eV": 0.0, "states_at_fermi_level_with_spin_orbit_per_eV_per_atom": 0.45, "dimensions_of_bonding": 3, "is_polar": false, "nearest_neighbours_Å": {"La–Se": 3.13, "La–Bi": 3.22, "La–Te": 3.25}, "neighbours": {"La1": "1 Se at 3.13 Å, 3 Bi (2 at 3.24 and 1 at 3.30 Å) and 2 Te at 3.25 Å", "La2": "3 Bi (1 at 3.22 and 2 at 3.23 Å) and 3 Te (2 at 3.25 and 1 at 3.27 Å)", "La3": "2 Se at 3.17 Å, 1 Te at 3.26 Å and 3 Bi (1 at 3.26 and 2 at 3.32 Å)", "Bi1": "6 La (2 at 3.22 and 4 at 3.32 Å) [octahedron]", "Bi2": "6 La at 3.23 to 3.30 Å [octahedron, angles 86 to 93°]", "Te": "6 La (4 at 3.25, 1 at 3.26 and 1 at 3.27 Å) [TeLa₆ octahedron]", "Se": "6 La (2 at 3.13 and 4 at 3.17 Å) [SeLa₆ octahedron, angles 87 to 93°]"}, "lowest_mixture_of_other_formulas": [{"formula": "La3Bi2Te", "space_group": "Immm", "share_of_atoms": 0.5, "formation_energy_eV_per_atom": -1.51, "structure_is_from": "OQMD"}, {"formula": "La2BiTe", "space_group": "I4_1/amd", "share_of_atoms": 0.333, "formation_energy_eV_per_atom": -1.598, "structure_is_from": "Alexandria"}, {"formula": "LaSe", "space_group": "Fm-3m", "share_of_atoms": 0.167, "formation_energy_eV_per_atom": -2.274, "structure_is_from": "the Materials Project"}], "energy_above_that_mixture_meV_per_atom": 22}, "structure": {"cell": {"a": 19.946, "b": 4.597, "c": 9.151, "beta": 102.85}, "sites": [["La", "4i", 0.1607, 0, 0.5795], ["La", "4i", 0.1657, 0, 0.0848], ["La", "4i", 0.4983, 0, 0.7375], ["Bi", "2a", 0, 0, 0], ["Bi", "4i", 0.3306, 0, 0.6648], ["Te", "4i", 0.3341, 0, 0.1667], ["Se", "2c", 0, 0, 0.5]], "relaxed_in": "r²SCAN+rVV10", "before_relaxation": {"source": "a calculated one from the Alexandria database", "space_group": "C2/m", "cell": {"a": 20.042, "b": 4.613, "c": 9.186, "beta": 102.92}, "sites": [["La", "4i", 0.1599, 0, 0.5801], ["La", "4i", 0.1661, 0, 0.0845], ["La", "4i", 0.4985, 0, 0.7366], ["Bi", "2a", 0, 0, 0], ["Bi", "4i", 0.3303, 0, 0.6645], ["Te", "4i", 0.3342, 0, 0.1666], ["Se", "2c", 0, 0, 0.5]]}}, "notes_on_the_results": {"notes": ["Through its 2 Te and 1 Se, La1 shares edges with 3 La, and corners with 9 La (La–Se/Te–La 90 to 180°). Through its 3 Te, La2 shares edges with 3 La, and corners with 9 La (La–Te–La 90 to 178°). Through its 1 Te and 2 Se, La3 shares edges with 3 La, and corners with 9 La (La–Se/Te–La 90 to 180°). That count leaves out Bi.", "The formation energy is relative to double hcp La, rhombohedral Bi, trigonal Te and trigonal Se.", "No lower state came from starting with parallel spins."], "on_the_method": {"known_error": "On compounds with a large volume per atom in our tests, it missed measured formation enthalpies by 0.06 eV per atom and volumes by 1.7% on average. Its competing phases and elements may have used any of our builds. Put on one zero, their energies agreed within 0.13 meV per atom in nine of ten, but about one magnetic run in fifty ended in another state."}}, "run_times": {"relaxation_and_ground_state": ["The learned potential PET-MAD, first guess at the structure, which DFT may not use (12 atoms): 10 s on 4 vCPUs (AMD EPYC).", "Our DFT code, r²SCAN+rVV10 single point (12 atoms, 25 k-points, spin-polarised): 24 s on 4 vCPUs (AMD EPYC).", "Our DFT code, r²SCAN+rVV10 single point, 4 runs (12 atoms): from 8 s (96 k-points, light settings) to 18 s (240 k-points) on 16 vCPUs (AMD EPYC), summing to 57 s.", "Our DFT code, r²SCAN+rVV10 relaxation (12 atoms, 96 k-points, 4 steps): 19 s on 16 vCPUs (AMD EPYC).", "Our DFT code, r²SCAN+rVV10 single point with band energies (12 atoms, 135 k-points, bands at 182 k-points): 25 s on 16 vCPUs (AMD EPYC).", "Our DFT code, r²SCAN+rVV10 single point with density of states (12 atoms, 64 k-points, 512-point k-mesh for the density of states): 20 s on 16 vCPUs (AMD EPYC).", "Our DFT code, r²SCAN+rVV10+SOC single point with density of states (12 atoms, 64 k-points, 512-point k-mesh for the density of states): 82 s on 16 vCPUs (AMD EPYC).", "Together these used 56 vCPU-minutes."]}}